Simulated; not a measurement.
{"formula": "CuC2N8·H2O", "space_group": "C2/c", "property": "magnetic ground state among collinear orders", "method": {"name": "r²SCAN", "program": "dft", "known_error": "On insulators without a U in our tests, it told rightly whether a magnet has a net moment or is an antiferromagnet in 124 of 135, missed measured ordered moments by 0.4 μB on average, and gave an order to 9 of 22 that really have none. Its competing phases and elements may have used one too. Put on one zero, their energies agreed within 0.13 meV per atom in nine of ten, but about one magnetic run in fifty ended in another state."}, "notes": ["The moments are spins alone, and a site's is that within a sphere whose radius is about 0.4 of its atom's shortest bond.", "A label such as N2 counts that element's sites, in the structure's order."], "caution": "Some of these results are doubtful; see the notes after them.", "values": {"magnetic_order": "antiferromagnetic", "kind_of_order_is_decided_in_this_method": true, "net_moment_μB_per_formula_unit": 0.0, "site_moments_μB": {"Cu": [0.67, -0.67], "N2": [0.05, -0.05], "N3": [0.05, -0.05]}, "list_of_orders": [{"order": "the ground state's order (spins opposed in all of the Cu–Cu pairs at 4.44 Å, all at 5.79 Å and none at 6.79 Å)", "energy_meV_per_magnetic_atom": -11.8}, {"order": "spins opposed in none of the Cu–Cu pairs at 4.44 Å, all at 5.79 Å and all at 6.79 Å", "energy_meV_per_magnetic_atom": -11.7}, {"order": "spins opposed in half of the Cu–Cu pairs at 4.44 Å, half at 5.79 Å and none at 6.79 Å", "energy_meV_per_magnetic_atom": -6.0}, {"order": "spins opposed in half of the Cu–Cu pairs at 4.44 Å, half at 5.79 Å and all at 6.79 Å", "energy_meV_per_magnetic_atom": -5.9}, {"order": "parallel spins", "energy_meV_per_magnetic_atom": 0}]}, "structure": {"cell": {"a": 11.21, "b": 7.67, "c": 8.682, "beta": 128.86}, "sites": [["Cu", "4c", 0.25, 0.25, 0], ["C", "8f", 0.0575, 0.068, 0.2359], ["O", "4e", 0, 0.6, 0.25], ["N", "8f", 0.0565, 0.1827, 0.1207], ["N", "8f", 0.1789, 0.0397, 0.8227], ["N", "8f", 0.1802, 0.1411, 0.1393], ["N", "8f", 0.2458, 0.4902, 0.7413], ["H", "8f", 0.0351, 0.4764, 0.6965]], "relaxed_in": "r²SCAN", "starting_structure": "a measured one from the Crystallography Open Database"}, "ground_state": {"method": "r²SCAN", "program": "dft", "energy_above_hull_meV_per_atom": 340}, "notes_on_the_results": {"notes": ["By their coarse meshes of k-points, the list's energies can be several meV off.", "Spins are opposed in all of the Cu–Cu pairs at 4.44 Å and in all at 5.79 Å. The spins form alternating (001) layers, 3.4 Å apart.", "This is the lowest state found from seven collinear starts. The list's distances and energies, per Cu, are from rougher runs with fewer k-points, on the structure relaxed from parallel spins. With the two compared states relaxed and with the full k-points, this state lies 11.9 meV per Cu below parallel spins. The list leaves out further states, from +0.2 up.", "Without a U, the gap in r²SCAN of a compound with moments on an open d shell can be several times too narrow."]}}